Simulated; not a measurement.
{"formula": "Tl2ThTe3", "space_group": "C2/m", "property": "electric field gradients and quadrupole couplings", "method": {"name": "r²SCAN+rVV10", "program": "dft", "known_error": "In our tests on 74 crystals, 83 quadrupole couplings of various elements lay typically 10% from the measured ones, and within 25% four times in five, though small ones can be far off."}, "notes": ["The gradients are for atoms at rest. Vzz is the tensor's principal value of largest size. A coupling is the size of eQVzz/h, for the isotope's tabulated quadrupole moment Q (Stone, IAEA, INDC(NDS)-0833, 2021). A site's number counts its element's sites in the structure's order.", "Spin–orbit coupling is left out, which can move the gradients at and beside Tl, Th and Te. In our tests it moved some heavy elements' by next to nothing, and Bi's in Bi₂Se₃ by over half.", "The remaining notes are on the crystal's structure and ground state.", "The gap in r²SCAN+rVV10 is typically 20 to 30% too narrow, by our tests.", "With spin–orbit coupling a gap in r²SCAN+rVV10 is usually too narrow, so it needn't be nearer the real one than the gap without."], "caution": "Some of these results are doubtful; see the notes after them.", "structure": {"cell": {"a": 8.065, "b": 13.786, "c": 8.372, "beta": 108.04}, "sites": [["Tl", "2a", 0, 0, 0], ["Tl", "2d", 0, 0.5, 0.5], ["Tl", "4g", 0, 0.3443, 0], ["Th", "4h", 0, 0.1687, 0.5], ["Te", "4i", 0.2139, 0, 0.7172], ["Te", "8j", 0.2422, 0.18, 0.269]], "relaxed_in": "r²SCAN+rVV10", "starting_structure": "a calculated one from the Alexandria database"}, "values": {"sites": {"Tl1": {"Vzz_1e21_V_per_m2": -13.6, "asymmetry": 0.03}, "Tl2": {"Vzz_1e21_V_per_m2": -3.82, "asymmetry": 0.37}, "Tl3": {"Vzz_1e21_V_per_m2": 7.57, "asymmetry": 0.28}, "Th": {"Vzz_1e21_V_per_m2": -2.52, "asymmetry": 0.28, "Vzz_axis": "at 48° to its shortest bond (to Te)", "isotope": "229Th", "quadrupole_coupling_size_MHz": 190, "highest_NQR_line_MHz": 56.0}, "Te1": {"Vzz_1e21_V_per_m2": 7.87, "asymmetry": 0.67}, "Te2": {"Vzz_1e21_V_per_m2": 6.9, "asymmetry": 0.84}}}, "ground_state": {"method": "r²SCAN+rVV10", "program": "dft", "energy_above_hull_meV_per_atom": 0, "magnetic_order": "none"}, "notes_on_the_results": {"notes": ["We haven't compared a gradient at Tl1, Tl2, Tl3 and Th with measurement, so the known error doesn't cover it.", "Where the asymmetry is near 1, Vzz's sign and axis say little."]}, "run_times": {"this_property": ["r²SCAN+rVV10 single point with electric field gradients (12 atoms, 100 k-points): 21 s on 16 vCPUs (Intel Xeon)."]}}